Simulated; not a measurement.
{"property": "core-level binding energies and their shifts (XPS)", "surface": "hydroxylated α-Al₂O₃(0001), with 15.3 bridging OH per nm²", "species": "What this step leaves on the surface.", "step": "Later ligand exchange, on hydroxylated α-Al₂O₃(0001), with 15.3 bridging OH per nm²: first TaCl₅ binds at O–H and loses Cl as HCl; and in this step the grafted group loses Cl as HCl to another O–H", "equation": "O–H* + O–TaCl₄* → (O)₂TaCl₃* + HCl", "notation": "A star marks what is bound to the surface. The atoms before a grafted atom count the surface's hydrogens that its ligands have taken, and it may be bonded to more.", "molecules": ["TaCl₅, tantalum pentachloride", "HCl, hydrogen chloride"], "structure_from": "r²SCAN+rVV10 in our DFT code relaxed it, after a search with a learned potential. Nothing here shows that the step occurs, and the product may have lower forms.", "series": ["Core levels after a step on several surfaces: first TaCl₅ binds at X–H and loses Cl as HCl; and in this step the grafted group loses Cl as HCl to another X–H, changing the surface", "Core levels after a step on hydroxylated α-Al₂O₃(0001), with 15.3 bridging OH per nm²: first MCl₅ binds at O–H and loses Cl as HCl; and in this step the grafted group loses Cl as HCl to another O–H, changing the central atom M", "Core levels after a step on hydroxylated α-Al₂O₃(0001), with 15.3 bridging OH per nm²: first TaL₅ binds at O–H and loses L as HL; and in this step the grafted group loses L as HL to another O–H, changing the ligand L", "Core levels after a step on hydroxylated α-Al₂O₃(0001), with 15.3 bridging OH per nm²: TaCl₅ loses one Cl after another, the first as it arrives from the gas, changing the number of ligands already lost"], "slab": "The slab was cut from the bulk crystal, with 4 Al–O₃–Al layers, of which the lowest is held. Each outer Al was replaced by three H. Its back is bare and relaxed. Here its cell has 49 Al, 84 O, 19 H, Ta and 3 Cl in all, on 1.37 nm², which makes 0.73 of the added species per nm².", "definition": "A binding energy is the energy that takes one electron out of that atom's core shell, with the other electrons relaxed and the nuclei held, as in the main line of an X-ray photoelectron spectrum (XPS). It counts from the clean face's vacuum level, with the substrate's own lines held where they are on the clean face, as spectra are aligned in practice. A measured spectrum counts from the sample's Fermi level, and so lies several eV lower, so it's the distances between the lines here, the substrate's included, that compare with one. A shift is this line less the other, so that a positive one is a higher binding energy. Its initial-state part is the change in the depth of the shell's Kohn–Sham level without a hole, and its final-state part is the rest, which is negative where the hole is better screened. Satellites, multiplets and vibrations are left out.", "method": "Plane-wave PAW DFT in VASP 6.6.1, in r²SCAN, HSE06 and PBEsol, all on that one structure, with a cutoff of 450 eV, real-space projectors, Gaussian smearing of 0.05 eV, the Γ point, and the Coulomb kernel cut off across the vacuum. The PAW files are Al_GW, O, H, Ta_pv and Cl_GW. Each energy is the difference of two self-consistent total energies, with and without the hole (ΔSCF). The hole is spherical and has no spin, and the rest of the core is frozen. The runs have no spin. The electron leaves the slab. Our own classical correction turns the thin slab, with a hole in every cell, into a thick solid with one hole. It treats the hole as a charge in a layered dielectric (after Komsa and Pasquarello, Phys. Rev. Lett. 110, 095505, 2013), whose permittivity is the slab's own answer to a field in r²SCAN. With a hole the bands' fillings are held, with few or no empty bands, so VASP's warnings of too few bands and of their order are expected. The energy is minimised until a step gains under 3 meV, or for at most 16 steps (twice, if those still gain over 30), in PBEsol from the ground state's orbitals, and then in each other functional from the last one's. That aims at the state which grows out of the ground state, though where the hole pulls an empty level down, electrons can drift into it. Charges are Bader's, from critic2, and count the hole's own. They're only a rough guide to a shift, since a hole makes its atom's basin swell, and the border between two atoms of one element moves easily. So a species' gain of Bader electrons overstates what the hole draws from the slab, most of all where its atom is bonded to the surface. A bond here is a distance within about 0.4 Å of the sum of two covalent radii.", "scale": "The calculation gives only differences, so each functional is made to match one measured line of each element, which no shift depends on: Ta 4f7/2 at 21.6 eV from the Fermi level in tantalum (as given by the X-Ray Data Booklet), with HSE06 made to match r²SCAN on TaCl5 gas instead; Cl 2p3/2 at 207.39 eV in HCl gas (as given by Beach, 1985); O 1s at 539.9 eV in H2O gas (as given by Ozaki et al., 2016); Al 2p3/2 at 72.7 eV from the Fermi level in aluminium (as given by Preobrajenski et al., 2021), with HSE06 made to match r²SCAN on AlCl3 gas instead. ", "known_errors": "Our lab check was on OH, water and small molecules on oxides, half of them on TiO₂. r²SCAN missed 14 measured shifts between two lines of one element in one sample by 0.30 eV on average, or 11% of their mean size (HSE06 by 0.31 eV and PBEsol by 0.29 eV), and by 1.1 at most, and had the right sign in 14 of the 14 of 0.2 eV or more. It missed 4 distances between lines of unlike elements by 0.34 eV on average, or 0.16% (HSE06 by 0.26 eV and PBEsol by 0.53 eV), and by 0.5 at most. That met our own marks. It had no case like this one, with such a species on this sort of substrate, so these values' errors may be larger. A transition metal's own line in a compound is less sure: r²SCAN missed 6 measured shifts of Ti, Cr, Fe and Co between gases by 0.45 eV on average, or 18% (HSE06 by 0.30 eV). The scale of Ta and Al is set in a metallic crystal, and carries over to other materials less well. On such scales r²SCAN's binding energies of gases were off from measurements by -0.1 to +0.1 eV for Sn, -1.2 to -0.3 eV for Ti, -1.1 to -0.3 eV for Cr, +0.3 to +0.4 eV for Fe and +0.2 to +0.9 eV for Co (at most 0.3%), and no other element was tested. A distance between such a line and another element's has that error too, and shifts between like compounds should be surer. On the molecules by which we chose the PAW files, r²SCAN's shifts differed on average from those of all-electron PySCF, whose whole core relaxes, by 0.19 eV for Ta (6%; 3 molecules; 0.07 eV in the final-state part alone), 0.09 eV for Cl (3%; 7 molecules; 0.03 eV in the final-state part alone), 0.03 eV for O (2%; 8 molecules; 0.05 eV in the final-state part alone) and 0.15 eV for Al (6%; 6 molecules; 0.09 eV in the final-state part alone). In tests on a few insulators and semiconductors, a line moved by 0.03 eV on average and 0.16 at most with the holes twice as far apart, at the same coverage (21 holes, in PBEsol); by 0.03 eV on average and 0.10 at most with a thicker slab (9 holes, in PBEsol); by 0.01 eV on average and 0.08 at most with a finer k-mesh (15 holes, in PBEsol); by 0.03 eV on average and 0.13 at most with a cutoff of 600 eV and exact projectors (9 holes, in r²SCAN). Between our thin slabs of one compound, the distance of the substrate's own lines from each other varies by up to about 0.4 eV (0.7 in SrTiO₃). No shift of a surface species from a free molecule was checked against measurements, and such a one also has the error of the face's vacuum level. The lines are for this coverage, and include the field of the species in the other cells. In three PBEsol tests outside metals, a quarter of the coverage moved a line by 0.14 to 0.37 eV, or 14 to 27% of the species' change to the vacuum level. A line also depends on its structure: bonds 0.02 Å shorter moved one molecule's Hf 4f by 0.22 eV.", "substrate": {"about": "Its own lines are of a hole on one atom near the clean slab's middle, which is only 4 Å under its outermost atoms, moved by their initial-state shifts to the mean of that element's atoms there.", "binding_energy_eV": {"Al 2p3/2": {"r²SCAN": 77.52, "HSE06": 77.42, "PBEsol": 77.28}, "O 1s": {"r²SCAN": 534.24, "HSE06": 534.16, "PBEsol": 534.34}}, "standard_deviation_of_those_atoms'_levels_in_r²SCAN_eV": {"Al": 0.13, "O": 0.04}, "electronic_permittivity_in_the_slab's_middle_in_r²SCAN": 3.2, "change_of_the_vacuum_level_from_the_clean_face's_in_r²SCAN_eV": 1.43}, "lines": [{"line": "Ta 4f7/2", "atom": "Ta1", "which_is": "Ta in Cl3Ta, bonded to 3 Cl, and to 3 O of the surface", "atoms_like_it_with_itself": 1, "bond_lengths_ang": {"Cl": [2.3, 2.41, 2.41], "surface O": [1.88, 1.9, 2.21]}, "height_over_the_clean_face's_outermost_heavy_atom_ang": 1.4, "binding_energy_eV": {"r²SCAN": 30.62, "HSE06": 30.67, "PBEsol": 30.0}, "shifts": [{"from": "free TaCl5's Ta bonded to 5 Cl", "eV": {"r²SCAN": -3.22, "HSE06": -3.17, "PBEsol": -3.25}, "initial-state_part_in_r²SCAN_eV": -2.34, "final-state_part_in_r²SCAN_eV": -0.88}], "in_r²SCAN": {"bader_charge_without_and_with_the_hole_e": [2.74, 2.51], "species'_gain_of_bader_electrons_with_the_hole": 0.6, "correction_for_the_hole's_images_already_included_eV": 2.36}}, {"line": "Cl 2p3/2", "atom": "Cl2", "which_is": "Cl in Cl3Ta, bonded to Ta", "atoms_like_it_with_itself": 2, "bond_lengths_ang": {"Ta": [2.41]}, "hydrogen_bonds": ["accepted from O, 2.32 Å from the H"], "height_over_the_clean_face's_outermost_heavy_atom_ang": 2.7, "binding_energy_eV": {"r²SCAN": 202.59, "HSE06": 202.61, "PBEsol": 202.62}, "shifts": [{"from": "free TaCl5's Cl bonded to Ta (the mean of 5 such atoms, at 205.97 eV in r²SCAN, which lie from 205.54 to 206.26)", "eV": {"r²SCAN": -3.37, "HSE06": -3.39, "PBEsol": -3.35}, "initial-state_part_in_r²SCAN_eV": -2.69, "final-state_part_in_r²SCAN_eV": -0.68}], "in_r²SCAN": {"bader_charge_without_and_with_the_hole_e": [-0.64, 0.06], "species'_gain_of_bader_electrons_with_the_hole": 0.25, "correction_for_the_hole's_images_already_included_eV": 2.48}}, {"line": "Cl 2p3/2", "atom": "Cl3", "which_is": "Cl in Cl3Ta, bonded to Ta", "atoms_like_it_with_itself": 1, "bond_lengths_ang": {"Ta": [2.3]}, "height_over_the_clean_face's_outermost_heavy_atom_ang": 2.8, "binding_energy_eV": {"r²SCAN": 203.25, "HSE06": 203.28, "PBEsol": 203.23}, "shifts": [{"from": "free TaCl5's Cl bonded to Ta (the mean of 5 such atoms, at 205.97 eV in r²SCAN, which lie from 205.54 to 206.26)", "eV": {"r²SCAN": -2.72, "HSE06": -2.72, "PBEsol": -2.74}, "initial-state_part_in_r²SCAN_eV": -1.99, "final-state_part_in_r²SCAN_eV": -0.73}], "in_r²SCAN": {"bader_charge_without_and_with_the_hole_e": [-0.56, 0.1], "species'_gain_of_bader_electrons_with_the_hole": 0.26, "correction_for_the_hole's_images_already_included_eV": 2.48}}, {"line": "O 1s", "atom": "O4", "which_is": "surface O bonded to H and 2 Al, and to Ta of the species", "atoms_like_it_with_itself": 1, "bond_lengths_ang": {"H": [0.98], "Al": [1.87, 2.06], "species Ta": [2.21]}, "hydrogen_bonds": ["donated to O, 2.06 Å from the H", "donated to O, 2.08 Å from the H"], "height_over_the_clean_face's_outermost_heavy_atom_ang": 0.0, "binding_energy_eV": {"r²SCAN": 536.22, "HSE06": 536.18, "PBEsol": 536.18}, "shifts": [{"from": "the substrate's own line", "eV": {"r²SCAN": 1.98, "HSE06": 2.03, "PBEsol": 1.84}, "initial-state_part_in_r²SCAN_eV": 1.67, "final-state_part_in_r²SCAN_eV": 0.31}], "in_r²SCAN": {"bader_charge_without_and_with_the_hole_e": [-1.48, -0.93], "correction_for_the_hole's_images_already_included_eV": 2.25}}, {"line": "O 1s", "atom": "O5", "which_is": "surface O bonded to 2 Al, and to Ta of the species", "atoms_like_it_with_itself": 2, "bond_lengths_ang": {"Al": [1.83, 2.09], "species Ta": [1.88]}, "height_over_the_clean_face's_outermost_heavy_atom_ang": 0.1, "binding_energy_eV": {"r²SCAN": 534.52, "HSE06": 534.47, "PBEsol": 534.61}, "shifts": [{"from": "the substrate's own line", "eV": {"r²SCAN": 0.28, "HSE06": 0.32, "PBEsol": 0.26}, "initial-state_part_in_r²SCAN_eV": 0.81, "final-state_part_in_r²SCAN_eV": -0.53}], "in_r²SCAN": {"bader_charge_without_and_with_the_hole_e": [-1.34, -0.82], "correction_for_the_hole's_images_already_included_eV": 2.29}}], "agreement_of_the_functionals": {"shifts_whose_sign_they_agree_on": 5, "shifts_whose_sign_they_disagree_on": 0, "their_mean_span": "0.08 eV, or 3% of the shifts' mean size"}, "clean_face's_top_atoms'_binding_energies_in_r²SCAN_eV": ["O bonded to H and 2 Al, 0.0 Å deep: 535.89", "O bonded to 4 Al, 2.2 Å deep: 534.48"], "structure": {"about": "In Å, with z along the outward normal. The atoms with lines are numbered, and the rest of the species and the slab's nearest atoms follow.", "cell_ang": [[12.576, 0.0, 0.0], [-6.288, 10.891, 0.0], [0.0, 0.0, 20.0]], "atoms": ["Ta1 0.00 0.00 0.00", "Cl2 0.38 -2.03 1.25", "Cl3 -1.66 0.78 1.39", "O4 1.58 -0.65 -1.40", "O5 0.05 1.33 -1.33", "Cl 1.81 0.99 1.23", "H 2.35 -0.04 -1.39", "Al 1.09 2.50 -2.29", "Al 1.98 -2.21 -2.34", "O -0.93 -0.95 -1.36", "Al 0.20 -0.11 -2.83", "H 2.76 2.04 -0.58", "H 0.92 -3.37 -0.56", "H -2.25 1.62 -1.42", "O 0.60 -1.71 -3.59", "O 1.37 1.03 -3.59", "O 2.64 2.01 -1.53", "O 3.09 -1.22 -3.56", "O 0.81 -3.29 -1.51", "O 0.67 4.02 -1.42", "O -0.29 2.94 -3.56", "O 3.50 -2.64 -1.47", "O -1.38 0.34 -3.59", "O 4.41 -0.18 -1.45", "H 3.65 -2.46 -0.54", "O -1.87 3.55 -1.48", "O -2.93 0.93 -1.47", "H -1.69 3.74 -0.56", "H 4.70 -0.41 -0.56", "H -1.24 -3.18 -1.37"]}, "run_times": ["the ground state of a slab in VASP, in PBEsol and then r²SCAN and then HSE06, with its answer to a field (156 atoms): 1,483 s on 16 vCPUs (AMD EPYC).", "a core hole of a slab in VASP, in PBEsol and then r²SCAN and then HSE06, 5 runs (156 atoms): 809 to 1,545 s each on 16 vCPUs (AMD EPYC, Intel Xeon)."]}